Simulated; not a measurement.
{"material": "VIr on H-terminated diamond(110)", "family": "contacts to diamond", "design": {"semiconductor": "diamond", "face": "(110)", "contact": "VIr", "termination": "H"}, "name": "VIr on H-terminated diamond(110)", "semiconductor": "diamond", "semiconductor_face": "(110)", "contact": "VIr", "contact_structure": "relaxed from COD 2310206", "contact_space_group": "Cmmm", "spin": "none, so any magnetic order is left out", "terminating_element": "H", "segregated_element": null, "method": "Periodic cells of alternating semiconductor and contact, each with two interfaces and its own orientation of the contact, which takes the strain. The learned potential PET-MAD chose each cell's endings and arrangement. Our DFT code then relaxed all but the semiconductor's middle in r²SCAN (PAW, 480 eV). A barrier joins r²SCAN's Fermi level to the bulk's HSE06 band edges through the electrostatic potential in that middle, with spin–orbit coupling in the valence edge. It and the interface energy are means of the cell's two interfaces. The interface energy is against the bulk semiconductor and the strained contact, whose strain energy is the learned potential's, at the chemical potentials given, which are in the middle of any range that is left free, and against the pure element for any added atoms. That with no reservoir has each cell at the potentials that favour it least, of those that the two crystals allow. A relaxation has settled once its forces are under 0.12 eV/Å and the next step promises under 0.03 eV, or once they are under 0.35 eV/Å and two steps have gained under 0.03 eV.", "check_against_measurements": {"summary": "This method failed its comparison with measurements on such contacts. Against published hole barriers of 38 contacts on bare or terminated diamond, it was 0.62 eV off (root mean square), and 0.31 eV too high on average. The difference between two contacts or terminations was 0.66 eV off, which ties with the 0.67 eV of predicting none. Compounds and interface energies are unchecked. That comparison came before terminated faces were made to keep their order, and a rerun of most of those cases was no better. The calculated gap is 5.30 eV, against a measured 5.47 (as quoted by Baumann and Nemanich, Journal of Applied Physics 83, 2072, 1998). So these values are this method's, and aren't known to be a real contact's.", "properties": {}}, "notes": ["every interface is clean and at 0 K; the search lets the outer 3 to 4 Å of each crystal mix, which for a reactive metal can take up most or all of the contact, as that may be only 11 Å thick", "the search is short and can miss the lowest arrangement, and the barriers have no image lowering or band bending", "the k-mesh is shifted to leave out the zone's centre, so states at a band's very edge aren't sampled; a negative barrier means that the Fermi level lies in the band, and its size is rough", "VASP supplied the band edges' small steps from the k-mesh to the true extrema, and the spin–orbit shift", "each face has one terminating atom for each of its outer atoms, and the search favoured arrangements that keep that layer on it under the contact"], "caution": "Some of these results are doubtful; see the notes after them.", "electron_barrier_eV": 4.89, "hole_barrier_eV": 0.41, "hse06_band_gap_eV": 5.3, "interface_energy_J_per_m2": 2.13, "interface_energy_with_no_reservoir_J_per_m2": 2.4, "values_are": "means over the cells", "cells_without_a_result": 0, "barrier_standard_error_eV": 0.1, "barrier_standard_error_is": "from the 0.14 eV by which such a contact's cells usually scatter", "chemical_potentials_against_the_elements_eV": {"C": 0.0, "V": -0.61, "Ir": -0.61}, "cells": [{"contact_face": "(111)", "contact_strains_percent": [-0.8, -1.7], "area_angstrom2": 44.8, "formula": "C140H20Ir24V24", "electron_barrier_eV": 4.9, "hole_barrier_eV": 0.4, "interface_energy_J_per_m2": 2.24, "rough_electron_barriers_at_the_semiconductors_upper_and_lower_faces_from_the_field_in_its_middle_eV": [4.83, 4.97], "k_mesh": [6, 4, 1], "largest_force_eV_per_angstrom": 0.227, "relaxation_settled": true, "thickest_mixed_layer_angstrom": 0.0, "contact_atoms": 48, "contact_atoms_over_3.6_angstrom_from_the_semiconductors": 43, "structure_from_the_learned_potential": {"lattice_angstrom": [[-2.518, 3.561, 0.0], [-7.553, -7.121, 0.0], [0.513, -2.136, 35.764]], "species": ["Ir", "Ir", "V", "V", "Ir", "Ir", "V", "V", "Ir", "Ir", "V", "V", "H", "H", "H", "H", "H", "H", "H", "H", "H", "H", "C", "C", "C", "C", "C", "C", "C", "C", "C", "C", "C", "C", "C", "C", "C", "C", "C", "C", "C", "C", "C", "C", "C", "C", "C", "C", "C", "C", "C", "C", "C", "C", "C", "C", "C", "C", "C", "C", "C", "C", "C", "C", "C", "C", "C", "C", "C", "C", "C", "C", "C", "C", "C", "C", "C", "C", "C", "C", "C", "C", "C", "C", "C", "C", "C", "C", "C", "C", "C", "C", "C", "C", "C", "C", "C", "C", "C", "C", "C", "C", "C", "C", "C", "C", "C", "C", "C", "C", "C", "C", "C", "C", "C", "C", "C", "C", "C", "C", "C", "C", "C", "C", "C", "C", "C", "C", "C", "C", "C", "C", "C", "C", "C", "C", "C", "C", "C", "C", "C", "C", "C", "C", "C", "C", "C", "C", "C", "C", "C", "C", "C", "C", "C", "C", "C", "C", "C", "C", "C", "C", "H", "H", "H", "H", "H", "H", "H", "H", "H", "H", "V", "V", "Ir", "Ir", "V", "V", "Ir", "Ir", "V", "V", "Ir", "Ir", "V", "V", "Ir", "Ir", "Ir", "Ir", "V", "V", "V", "V", "Ir", "Ir", "Ir", "Ir", "V", "V", "V", "V", "Ir", "Ir", "Ir", "Ir", "V", "V"], "cartesian_positions_angstrom": [[-5.618, -4.811, -12.58], [-1.838, -1.254, -12.567], [-7.288, -6.787, -12.502], [-3.512, -3.229, -12.503], [-8.056, -4.628, -11.126], [-4.279, -1.066, -11.122], [-6.353, -2.73, -11.083], [-2.572, 0.827, -11.077], [-4.322, -3.922, -10.281], [-0.532, -0.367, -10.27], [-8.579, -2.246, -10.233], [-4.793, 1.313, -10.225], [-2.531, 3.228, -7.841], [-6.303, -5.926, -7.817], [-5.007, -3.868, -7.815], [-1.253, 1.208, -7.817], [-6.286, -2.348, -7.814], [-7.543, -3.877, -7.808], [-2.514, -0.32, -7.815], [-5.048, -0.331, -7.816], [-3.77, 1.202, -7.816], [-3.783, -2.354, -7.815], [-2.522, 2.648, -6.897], [-7.55, -4.466, -6.886], [-5.026, -4.466, -6.887], [-6.289, -5.313, -6.888], [-6.291, -1.764, -6.889], [-8.812, -5.319, -6.897], [-3.779, 1.799, -6.888], [-5.034, -0.91, -6.885], [-2.519, -0.908, -6.892], [-3.776, -1.762, -6.889], [-7.551, -7.115, -5.67], [-8.807, -2.675, -5.666], [-6.292, -2.672, -5.659], [-7.55, -3.555, -5.659], [-5.034, -3.554, -5.66], [-3.775, -2.674, -5.663], [-1.259, 0.888, -5.669], [-3.777, 0.886, -5.663], [-5.035, 0.004, -5.662], [-2.518, 0.003, -5.665], [-2.517, 2.669, -4.409], [-7.552, -4.453, -4.405], [-6.293, -1.781, -4.403], [-3.778, -1.78, -4.405], [-8.811, -5.342, -4.407], [-3.778, 1.781, -4.407], [-6.292, -5.339, -4.406], [-5.032, -4.451, -4.405], [-2.519, -0.889, -4.406], [-5.036, -0.889, -4.405], [-5.036, 0.0, -3.147], [-6.294, -2.67, -3.147], [-2.518, 0.0, -3.147], [-3.777, -2.67, -3.147], [0.0, 0.0, -3.147], [-3.777, 0.89, -3.147], [-7.553, -3.561, -3.147], [-1.259, 0.89, -3.147], [-5.036, -3.561, -3.147], [-8.812, -2.67, -3.147], [-3.777, 1.78, -1.888], [-5.036, -0.89, -1.888], [-1.259, 1.78, -1.888], [-2.518, -0.89, -1.888], [-6.294, -5.341, -1.888], [-2.518, 2.67, -1.888], [-6.294, -1.78, -1.888], [-7.553, -4.451, -1.888], [-3.777, -1.78, -1.888], [-5.036, -4.451, -1.888], [0.0, 0.0, -0.629], [-3.777, 0.89, -0.629], [-7.553, -3.561, -0.629], [-1.259, 0.89, -0.629], [-5.036, -3.561, -0.629], [-8.812, -2.67, -0.629], [-5.036, 0.0, -0.629], [-6.294, -2.67, -0.629], [-2.518, 0.0, -0.629], [-3.777, -2.67, -0.629], [-6.294, -5.341, 0.629], [-2.518, 2.67, 0.629], [-6.294, -1.78, 0.629], [-7.553, -4.451, 0.629], [-3.777, -1.78, 0.629], [-5.036, -4.451, 0.629], [-3.777, 1.78, 0.629], [-5.036, -0.89, 0.629], [-1.259, 1.78, 0.629], [-2.518, -0.89, 0.629], [-5.036, -3.561, 1.888], [-8.812, -2.67, 1.888], [-5.036, 0.0, 1.888], [-6.294, -2.67, 1.888], [-2.518, 0.0, 1.888], [-3.777, -2.67, 1.888], [0.0, 0.0, 1.888], [-3.777, 0.89, 1.888], [-7.553, -3.561, 1.888], [-1.259, 0.89, 1.888], [-3.777, -1.78, 3.147], [-5.036, -4.451, 3.147], [-3.777, 1.78, 3.147], [-5.036, -0.89, 3.147], [-1.259, 1.78, 3.147], [-2.518, -0.89, 3.147], [-6.294, -5.341, 3.147], [-2.518, 2.67, 3.147], [-6.294, -1.78, 3.147], [-7.553, -4.451, 3.147], [-5.038, -3.562, 4.407], [-8.811, -2.672, 4.405], [-2.519, 0.002, 4.408], [-6.296, -2.669, 4.406], [-5.036, -0.002, 4.408], [-7.553, -3.563, 4.406], [-3.779, 0.893, 4.408], [-1.258, 0.891, 4.406], [-7.553, -7.123, 4.406], [-3.778, -2.67, 4.407], [-5.036, -4.452, 5.664], [-6.295, -1.782, 5.664], [-6.295, -5.344, 5.663], [-3.776, -1.779, 5.666], [-7.552, -4.45, 5.666], [-2.518, -0.886, 5.669], [-5.037, -0.89, 5.666], [-2.52, 2.67, 5.666], [-3.78, 1.778, 5.67], [-1.259, 1.779, 5.668], [-5.036, -3.564, 6.922], [-6.295, -2.671, 6.92], [-3.777, -2.668, 6.923], [-8.813, -2.672, 6.919], [-5.036, -0.002, 6.924], [-3.78, 0.893, 6.93], [-7.555, -3.563, 6.923], [-2.519, 0.003, 6.929], [-0.002, -0.002, 6.925], [-1.259, 0.894, 6.93], [-6.297, -1.774, 8.175], [-5.038, -4.456, 8.178], [-6.295, -5.339, 8.176], [-8.815, -5.329, 8.187], [-5.038, -0.895, 8.184], [-3.777, -1.774, 8.186], [-3.779, 1.786, 8.189], [-2.519, -0.891, 8.191], [-7.552, -4.456, 8.182], [-2.522, 2.668, 8.185], [-6.298, -2.688, 9.396], [-7.556, -3.538, 9.407], [-5.043, -3.546, 9.406], [-8.812, -2.683, 9.41], [-1.254, 0.874, 9.411], [-3.783, -2.697, 9.407], [-5.037, 0.015, 9.414], [-7.55, -7.104, 9.416], [-2.514, 0.025, 9.42], [-3.777, 0.875, 9.42], [-6.306, -2.089, 10.312], [-5.053, -4.14, 10.331], [-5.039, -0.58, 10.332], [-6.288, -5.652, 10.335], [-1.26, 1.481, 10.34], [-2.518, 2.99, 10.34], [-3.77, -2.087, 10.331], [-7.532, -4.117, 10.34], [-3.787, 1.466, 10.342], [-2.517, -0.572, 10.359], [-8.266, -5.815, 12.752], [-4.471, -2.264, 12.76], [-2.439, -0.584, 12.791], [-6.214, -4.157, 12.805], [-2.931, 1.784, 13.589], [-6.7, -1.785, 13.6], [-8.777, -3.446, 13.647], [-4.997, 0.116, 13.651], [-3.251, -1.285, 15.019], [-7.027, -4.843, 15.026], [-1.146, 0.295, 15.09], [-4.918, -3.27, 15.097], [-9.114, -4.426, 16.042], [-5.332, -0.868, 16.048], [-3.675, 1.143, 16.054], [-7.451, -2.418, 16.058], [-7.496, -5.965, 17.445], [-3.717, -2.405, 17.446], [-2.073, -0.395, 17.469], [-5.849, -3.955, 17.474], [-7.915, -3.572, 18.442], [-4.136, -0.011, 18.444], [-2.477, 2.005, 18.449], [-6.252, -1.555, 18.451], [-6.291, -5.095, 19.835], [-2.513, -1.534, 19.837], [-0.855, 0.483, 19.84], [-4.629, -3.078, 19.842], [-6.696, -2.695, 20.81], [-2.919, 0.866, 20.814], [-8.827, -4.247, 20.84], [-5.047, -0.686, 20.843], [-5.092, -4.234, 22.229], [-1.315, -0.674, 22.231], [-7.212, -5.784, 22.239], [-3.432, -2.225, 22.244]]}, "structure_relaxed_in_r2scan": {"lattice_angstrom": [[-2.518, 3.561, 0.0], [-7.553, -7.121, 0.0], [0.437, -2.248, 35.899]], "species": ["Ir", "Ir", "V", "V", "Ir", "Ir", "V", "V", "Ir", "Ir", "V", "V", "H", "H", "H", "H", "H", "H", "H", "H", "H", "H", "C", "C", "C", "C", "C", "C", "C", "C", "C", "C", "C", "C", "C", "C", "C", "C", "C", "C", "C", "C", "C", "C", "C", "C", "C", "C", "C", "C", "C", "C", "C", "C", "C", "C", "C", "C", "C", "C", "C", "C", "C", "C", "C", "C", "C", "C", "C", "C", "C", "C", "C", "C", "C", "C", "C", "C", "C", "C", "C", "C", "C", "C", "C", "C", "C", "C", "C", "C", "C", "C", "C", "C", "C", "C", "C", "C", "C", "C", "C", "C", "C", "C", "C", "C", "C", "C", "C", "C", "C", "C", "C", "C", "C", "C", "C", "C", "C", "C", "C", "C", "C", "C", "C", "C", "C", "C", "C", "C", "C", "C", "C", "C", "C", "C", "C", "C", "C", "C", "C", "C", "C", "C", "C", "C", "C", "C", "C", "C", "C", "C", "C", "C", "C", "C", "C", "C", "C", "C", "C", "C", "H", "H", "H", "H", "H", "H", "H", "H", "H", "H", "V", "V", "Ir", "Ir", "V", "V", "Ir", "Ir", "V", "V", "Ir", "Ir", "V", "V", "Ir", "Ir", "Ir", "Ir", "V", "V", "V", "V", "Ir", "Ir", "Ir", "Ir", "V", "V", "V", "V", "Ir", "Ir", "Ir", "Ir", "V", "V"], "cartesian_positions_angstrom": [[-5.593, -4.71, -12.642], [-1.815, -1.151, -12.64], [-7.222, -6.714, -12.627], [-3.446, -3.154, -12.626], [-8.054, -4.574, -11.208], [-4.277, -1.015, -11.208], [-6.366, -2.607, -11.213], [-2.588, 0.951, -11.212], [-4.349, -3.858, -10.38], [-0.568, -0.296, -10.379], [-8.538, -2.208, -10.342], [-4.758, 1.355, -10.342], [-2.519, 3.229, -7.834], [-6.302, -5.926, -7.825], [-5.037, -3.879, -7.824], [-1.263, 1.211, -7.826], [-6.293, -2.345, -7.817], [-7.548, -3.886, -7.824], [-2.52, -0.321, -7.819], [-5.041, -0.334, -7.827], [-3.761, 1.205, -7.817], [-3.783, -2.349, -7.823], [-2.518, 2.646, -6.898], [-7.553, -4.47, -6.902], [-5.036, -4.47, -6.894], [-6.293, -5.317, -6.899], [-6.295, -1.762, -6.893], [-8.812, -5.326, -6.901], [-3.776, 1.799, -6.891], [-5.036, -0.911, -6.897], [-2.517, -0.91, -6.897], [-3.776, -1.76, -6.896], [-7.556, -7.118, -5.672], [-8.813, -2.678, -5.671], [-6.295, -2.672, -5.666], [-7.552, -3.558, -5.671], [-5.036, -3.555, -5.668], [-3.775, -2.676, -5.669], [-1.261, 0.884, -5.67], [-3.774, 0.884, -5.666], [-5.033, 0.001, -5.67], [-2.518, -0.001, -5.666], [-2.518, 2.671, -4.407], [-7.555, -4.45, -4.409], [-6.295, -1.78, -4.403], [-3.777, -1.782, -4.407], [-8.814, -5.343, -4.408], [-3.775, 1.779, -4.405], [-6.295, -5.34, -4.406], [-5.036, -4.451, -4.407], [-2.517, -0.892, -4.404], [-5.035, -0.89, -4.405], [-5.036, 0.0, -3.147], [-6.294, -2.67, -3.147], [-2.518, 0.0, -3.147], [-3.777, -2.67, -3.147], [0.0, 0.0, -3.147], [-3.777, 0.89, -3.147], [-7.553, -3.561, -3.147], [-1.259, 0.89, -3.147], [-5.036, -3.561, -3.147], [-8.812, -2.67, -3.147], [-3.777, 1.78, -1.888], [-5.036, -0.89, -1.888], [-1.259, 1.78, -1.888], [-2.518, -0.89, -1.888], [-6.294, -5.341, -1.888], [-2.518, 2.67, -1.888], [-6.294, -1.78, -1.888], [-7.553, -4.451, -1.888], [-3.777, -1.78, -1.888], [-5.036, -4.451, -1.888], [0.0, 0.0, -0.629], [-3.777, 0.89, -0.629], [-7.553, -3.561, -0.629], [-1.259, 0.89, -0.629], [-5.036, -3.561, -0.629], [-8.812, -2.67, -0.629], [-5.036, 0.0, -0.629], [-6.294, -2.67, -0.629], [-2.518, 0.0, -0.629], [-3.777, -2.67, -0.629], [-6.294, -5.341, 0.629], [-2.518, 2.67, 0.629], [-6.294, -1.78, 0.629], [-7.553, -4.451, 0.629], [-3.777, -1.78, 0.629], [-5.036, -4.451, 0.629], [-3.777, 1.78, 0.629], [-5.036, -0.89, 0.629], [-1.259, 1.78, 0.629], [-2.518, -0.89, 0.629], [-5.036, -3.561, 1.888], [-8.812, -2.67, 1.888], [-5.036, 0.0, 1.888], [-6.294, -2.67, 1.888], [-2.518, 0.0, 1.888], [-3.777, -2.67, 1.888], [0.0, 0.0, 1.888], [-3.777, 0.89, 1.888], [-7.553, -3.561, 1.888], [-1.259, 0.89, 1.888], [-3.777, -1.78, 3.147], [-5.036, -4.451, 3.147], [-3.777, 1.78, 3.147], [-5.036, -0.89, 3.147], [-1.259, 1.78, 3.147], [-2.518, -0.89, 3.147], [-6.294, -5.341, 3.147], [-2.518, 2.67, 3.147], [-6.294, -1.78, 3.147], [-7.553, -4.451, 3.147], [-5.034, -3.56, 4.406], [-8.814, -2.669, 4.406], [-2.517, 0.002, 4.406], [-6.295, -2.671, 4.405], [-5.036, 0.001, 4.406], [-7.555, -3.56, 4.406], [-3.776, 0.892, 4.407], [-1.257, 0.892, 4.408], [-7.553, -7.122, 4.406], [-3.776, -2.668, 4.408], [-5.035, -4.446, 5.666], [-6.296, -1.778, 5.662], [-6.291, -5.339, 5.664], [-3.778, -1.775, 5.667], [-7.551, -4.451, 5.663], [-2.519, -0.887, 5.666], [-5.037, -0.886, 5.667], [-2.516, 2.673, 5.668], [-3.777, 1.785, 5.665], [-1.257, 1.784, 5.666], [-5.035, -3.557, 6.924], [-6.294, -2.666, 6.92], [-3.778, -2.667, 6.924], [-8.809, -2.667, 6.925], [-5.036, 0.006, 6.925], [-3.775, 0.895, 6.924], [-7.552, -3.561, 6.922], [-2.519, 0.001, 6.926], [-0.001, 0.004, 6.926], [-1.262, 0.892, 6.922], [-6.291, -1.777, 8.185], [-5.033, -4.454, 8.183], [-6.295, -5.334, 8.188], [-8.811, -5.337, 8.187], [-5.035, -0.888, 8.185], [-3.781, -1.776, 8.19], [-3.776, 1.785, 8.188], [-2.52, -0.898, 8.187], [-7.554, -4.452, 8.186], [-2.517, 2.67, 8.186], [-6.296, -2.685, 9.413], [-7.554, -3.538, 9.413], [-5.037, -3.539, 9.409], [-8.811, -2.686, 9.417], [-1.26, 0.868, 9.415], [-3.778, -2.694, 9.417], [-5.034, 0.02, 9.416], [-7.551, -7.101, 9.416], [-2.517, 0.02, 9.412], [-3.773, 0.874, 9.418], [-6.304, -2.1, 10.338], [-5.039, -4.134, 10.332], [-5.038, -0.559, 10.341], [-6.287, -5.661, 10.344], [-1.272, 1.471, 10.34], [-2.52, 2.993, 10.337], [-3.769, -2.091, 10.344], [-7.547, -4.116, 10.344], [-3.77, 1.454, 10.344], [-2.512, -0.563, 10.35], [-8.248, -5.817, 12.8], [-4.456, -2.258, 12.812], [-2.355, -0.606, 12.84], [-6.134, -4.174, 12.848], [-2.853, 1.708, 13.676], [-6.634, -1.863, 13.675], [-8.724, -3.448, 13.672], [-4.941, 0.106, 13.67], [-3.256, -1.313, 15.087], [-7.036, -4.869, 15.091], [-1.113, 0.248, 15.104], [-4.886, -3.316, 15.105], [-9.083, -4.455, 16.094], [-5.303, -0.897, 16.094], [-3.659, 1.116, 16.094], [-7.435, -2.444, 16.094], [-7.492, -5.997, 17.477], [-3.714, -2.437, 17.476], [-2.073, -0.419, 17.504], [-5.85, -3.979, 17.506], [-7.912, -3.603, 18.489], [-4.135, -0.043, 18.489], [-2.479, 1.97, 18.496], [-6.255, -1.591, 18.496], [-6.306, -5.119, 19.864], [-2.528, -1.559, 19.864], [-0.873, 0.454, 19.871], [-4.648, -3.107, 19.872], [-6.711, -2.73, 20.856], [-2.934, 0.83, 20.856], [-8.846, -4.273, 20.884], [-5.068, -0.713, 20.884], [-5.125, -4.266, 22.267], [-1.349, -0.706, 22.267], [-7.256, -5.814, 22.267], [-3.479, -2.255, 22.267]]}}, {"contact_face": "(100)", "contact_strains_percent": [-0.1, -5.1], "area_angstrom2": 53.8, "formula": "C168H24Ir30V24", "electron_barrier_eV": 4.87, "hole_barrier_eV": 0.42, "interface_energy_J_per_m2": 2.02, "k_mesh": [4, 4, 1], "largest_force_eV_per_angstrom": 0.26, "relaxation_settled": true, "thickest_mixed_layer_angstrom": 0.0, "contact_atoms": 54, "contact_atoms_over_3.6_angstrom_from_the_semiconductors": 48, "structure_from_the_learned_potential": {"lattice_angstrom": [[0.0, 7.121, 0.0], [-7.553, -3.561, 0.0], [-1.327, -2.991, 35.075]], "species": ["Ir", "Ir", "Ir", "Ir", "Ir", "Ir", "V", "V", "V", "V", "V", "V", "Ir", "Ir", "Ir", "Ir", "Ir", "Ir", "H", "H", "H", "H", "H", "H", "H", "H", "H", "H", "H", "H", "C", "C", "C", "C", "C", "C", "C", "C", "C", "C", "C", "C", "C", "C", "C", "C", "C", "C", "C", "C", "C", "C", "C", "C", "C", "C", "C", "C", "C", "C", "C", "C", "C", "C", "C", "C", "C", "C", "C", "C", "C", "C", "C", "C", "C", "C", "C", "C", "C", "C", "C", "C", "C", "C", "C", "C", "C", "C", "C", "C", "C", "C", "C", "C", "C", "C", "C", "C", "C", "C", "C", "C", "C", "C", "C", "C", "C", "C", "C", "C", "C", "C", "C", "C", "C", "C", "C", "C", "C", "C", "C", "C", "C", "C", "C", "C", "C", "C", "C", "C", "C", "C", "C", "C", "C", "C", "C", "C", "C", "C", "C", "C", "C", "C", "C", "C", "C", "C", "C", "C", "C", "C", "C", "C", "C", "C", "C", "C", "C", "C", "C", "C", "C", "C", "C", "C", "C", "C", "C", "C", "C", "C", "C", "C", "C", "C", "C", "C", "C", "C", "C", "C", "C", "C", "C", "C", "C", "C", "C", "C", "C", "C", "C", "C", "C", "C", "C", "C", "H", "H", "H", "H", "H", "H", "H", "H", "H", "H", "H", "H", "Ir", "Ir", "Ir", "Ir", "Ir", "Ir", "V", "V", "V", "V", "V", "V", "Ir", "Ir", "Ir", "Ir", "Ir", "Ir", "V", "V", "V", "V", "V", "V", "Ir", "Ir", "Ir", "Ir", "Ir", "Ir", "V", "V", "V", "V", "V", "V"], "cartesian_positions_angstrom": [[-3.759, 2.51, -14.692], [-1.242, 3.693, -14.688], [-6.277, 1.323, -14.685], [-0.184, 1.165, -14.561], [-5.222, -1.204, -14.552], [-2.702, -0.017, -14.546], [-5.7, 3.625, -13.113], [-0.664, 6.004, -13.119], [-3.194, 4.813, -13.117], [-2.129, 2.132, -12.686], [-7.162, -0.26, -12.688], [-4.627, 0.926, -12.689], [-0.087, 1.009, -11.839], [-2.594, -0.182, -11.813], [-5.117, -1.368, -11.824], [-1.481, 4.247, -11.429], [-6.504, 1.834, -11.441], [-3.994, 3.036, -11.426], [-1.256, 5.016, -9.077], [-2.509, -0.586, -9.08], [-7.563, 2.989, -9.069], [-6.288, -2.095, -9.075], [-3.777, 1.469, -9.067], [-5.038, -0.569, -9.076], [-5.023, 2.991, -9.076], [-6.306, 1.479, -9.081], [-1.252, 1.466, -9.072], [-2.516, 2.988, -9.063], [-7.556, -0.577, -9.064], [-3.785, 5.029, -9.072], [-3.779, 0.871, -8.149], [-2.518, 0.018, -8.158], [-6.291, -2.688, -8.152], [-7.554, -3.538, -8.148], [-1.26, 0.871, -8.152], [-7.556, 0.017, -8.146], [-2.514, 3.582, -8.142], [-5.041, 0.022, -8.151], [-1.254, 4.43, -8.145], [-3.777, 4.435, -8.151], [-6.302, 0.873, -8.15], [-5.031, 3.581, -8.148], [-6.29, -1.778, -6.922], [-7.552, 2.67, -6.924], [-3.775, 1.783, -6.922], [-1.258, 1.779, -6.922], [-5.032, 2.668, -6.922], [-2.515, -0.891, -6.926], [-5.036, -0.89, -6.922], [-3.776, 5.349, -6.922], [-6.293, 1.786, -6.92], [-1.257, 5.346, -6.924], [-7.552, -0.898, -6.917], [-2.515, 2.667, -6.915], [-7.554, 3.561, -5.662], [-2.521, 3.558, -5.657], [-5.039, 3.561, -5.663], [-5.036, 0.002, -5.663], [-7.552, 0.001, -5.662], [-3.776, 0.893, -5.661], [-2.518, -0.001, -5.663], [-6.298, -2.667, -5.661], [-1.26, 0.89, -5.662], [-3.778, 4.453, -5.664], [-6.294, 0.892, -5.661], [-1.262, 4.452, -5.664], [-2.514, 2.669, -4.402], [-7.55, -0.89, -4.404], [-3.776, 1.781, -4.402], [-1.255, 1.778, -4.404], [-2.516, -0.889, -4.404], [-3.773, -1.782, -4.406], [-5.037, 2.672, -4.403], [-7.554, 2.673, -4.407], [-6.29, -1.78, -4.403], [-5.03, -0.888, -4.405], [-6.296, 1.781, -4.405], [-1.258, 5.34, -4.403], [0.0, 0.0, -3.147], [-1.259, 4.451, -3.147], [0.0, 3.561, -3.147], [-1.259, 0.89, -3.147], [-5.036, 3.561, -3.147], [-6.294, 0.89, -3.147], [-5.036, 0.0, -3.147], [-6.294, -2.67, -3.147], [-2.518, 3.561, -3.147], [-3.777, 0.89, -3.147], [-2.518, 0.0, -3.147], [-3.777, 4.451, -3.147], [-6.294, -1.78, -1.888], [0.0, 6.231, -1.888], [-6.294, 1.78, -1.888], [0.0, 2.67, -1.888], [-3.777, -1.78, -1.888], [-5.036, 2.67, -1.888], [-3.777, 1.78, -1.888], [-5.036, -0.89, -1.888], [-1.259, 5.341, -1.888], [-2.518, 2.67, -1.888], [-1.259, 1.78, -1.888], [-2.518, -0.89, -1.888], [-5.036, 0.0, -0.629], [-6.294, -2.67, -0.629], [-5.036, 3.561, -0.629], [-6.294, 0.89, -0.629], [-2.518, 0.0, -0.629], [-3.777, 4.451, -0.629], [-2.518, 3.561, -0.629], [-3.777, 0.89, -0.629], [0.0, 0.0, -0.629], [-1.259, 4.451, -0.629], [0.0, 3.561, -0.629], [-1.259, 0.89, -0.629], [-3.777, 1.78, 0.629], [-5.036, -0.89, 0.629], [-3.777, -1.78, 0.629], [-5.036, 2.67, 0.629], [-1.259, 1.78, 0.629], [-2.518, -0.89, 0.629], [-1.259, 5.341, 0.629], [-2.518, 2.67, 0.629], [-6.294, -1.78, 0.629], [-7.553, 2.67, 0.629], [-6.294, 1.78, 0.629], [-7.553, -0.89, 0.629], [-2.518, 3.561, 1.888], [-3.777, 0.89, 1.888], [-2.518, 0.0, 1.888], [-3.777, 4.451, 1.888], [0.0, 3.561, 1.888], [-1.259, 0.89, 1.888], [0.0, 0.0, 1.888], [-1.259, 4.451, 1.888], [-5.036, 0.0, 1.888], [-6.294, -2.67, 1.888], [-5.036, 3.561, 1.888], [-6.294, 0.89, 1.888], [-1.259, 5.341, 3.147], [-2.518, 2.67, 3.147], [-1.259, 1.78, 3.147], [-2.518, -0.89, 3.147], [-6.294, 1.78, 3.147], [-7.553, -0.89, 3.147], [-6.294, -1.78, 3.147], [-7.553, 2.67, 3.147], [-3.777, 1.78, 3.147], [-5.036, -0.89, 3.147], [-3.777, -1.78, 3.147], [-5.036, 2.67, 3.147], [-7.553, -0.001, 4.404], [-6.293, 0.89, 4.402], [-6.296, -2.669, 4.404], [-5.037, 3.56, 4.404], [-1.257, 0.89, 4.404], [-2.516, -0.002, 4.403], [-7.553, -3.564, 4.405], [-2.519, 3.56, 4.404], [-5.033, -0.002, 4.404], [-3.775, 0.891, 4.406], [-3.778, 4.451, 4.404], [-1.259, 4.451, 4.405], [-1.259, 1.779, 5.661], [-0.0, 2.67, 5.66], [-3.777, 1.779, 5.664], [-6.294, -1.782, 5.665], [-6.293, 1.776, 5.664], [-3.777, -1.782, 5.664], [-2.518, 2.673, 5.661], [-1.256, 5.34, 5.664], [-5.036, -0.89, 5.662], [-5.036, 2.672, 5.663], [-2.516, -0.892, 5.661], [-7.55, 2.671, 5.664], [-1.26, 0.886, 6.918], [-7.552, 0.003, 6.921], [-0.0, 0.003, 6.923], [-2.516, -0.0, 6.921], [-6.295, -2.674, 6.924], [-3.774, 0.886, 6.924], [-2.516, 3.565, 6.923], [-5.036, 3.564, 6.924], [-3.777, 4.448, 6.925], [-6.292, 0.885, 6.923], [-1.257, 4.447, 6.926], [-5.034, 0.002, 6.925], [0.0, 2.648, 8.145], [-0.0, 6.213, 8.151], [-1.258, 1.796, 8.145], [-5.033, 2.649, 8.152], [-2.515, -0.909, 8.151], [-2.514, 2.653, 8.152], [-1.258, 5.36, 8.155], [-5.036, -0.912, 8.151], [-3.773, 1.8, 8.148], [-6.295, 1.8, 8.147], [-3.776, -1.76, 8.153], [-6.294, -1.763, 8.153], [-1.259, 1.189, 9.059], [0.005, 3.255, 9.065], [-2.51, -0.308, 9.067], [-7.547, 3.251, 9.069], [-2.506, 3.244, 9.074], [-5.032, 3.242, 9.074], [-6.296, -2.362, 9.069], [-1.254, 4.762, 9.08], [-3.77, 4.76, 9.07], [-6.297, 1.213, 9.074], [-3.766, 1.21, 9.077], [-5.043, -0.307, 9.082], [-0.292, 2.442, 11.407], [-5.316, 0.036, 11.443], [-2.81, 1.24, 11.434], [-1.4, 5.144, 11.809], [-3.922, 3.942, 11.829], [-6.448, 2.763, 11.838], [-5.977, -2.059, 12.677], [-3.437, -0.882, 12.681], [-0.938, 0.341, 12.682], [-4.525, 1.817, 13.109], [-1.963, 3.025, 13.121], [-7.046, 0.619, 13.134], [-1.509, 5.301, 14.538], [-4.027, 4.109, 14.549], [-6.545, 2.92, 14.558], [-5.083, -0.482, 14.681], [-2.567, 0.707, 14.688], [-0.048, 1.892, 14.69], [-7.099, 0.648, 15.722], [-2.061, 3.027, 15.718], [-4.581, 1.835, 15.719], [-0.776, 0.013, 16.343], [-3.289, -1.173, 16.337], [-5.803, -2.358, 16.341], [-6.34, 2.477, 17.535], [-1.304, 4.849, 17.535], [-3.822, 3.662, 17.535], [-5.299, -0.041, 17.535], [-0.263, 2.331, 17.539], [-2.782, 1.146, 17.536], [-5.807, -2.362, 18.734], [-0.773, 0.015, 18.733], [-3.291, -1.174, 18.73], [-7.098, 0.649, 19.354], [-2.066, 3.02, 19.354], [-4.58, 1.838, 19.356]]}, "structure_relaxed_in_r2scan": {"lattice_angstrom": [[0.0, 7.121, 0.0], [-7.553, -3.561, 0.0], [-1.328, -2.991, 35.346]], "species": ["Ir", "Ir", "Ir", "Ir", "Ir", "Ir", "V", "V", "V", "V", "V", "V", "Ir", "Ir", "Ir", "Ir", "Ir", "Ir", "H", "H", "H", "H", "H", "H", "H", "H", "H", "H", "H", "H", "C", "C", "C", "C", "C", "C", "C", "C", "C", "C", "C", "C", "C", "C", "C", "C", "C", "C", "C", "C", "C", "C", "C", "C", "C", "C", "C", "C", "C", "C", "C", "C", "C", "C", "C", "C", "C", "C", "C", "C", "C", "C", "C", "C", "C", "C", "C", "C", "C", "C", "C", "C", "C", "C", "C", "C", "C", "C", "C", "C", "C", "C", "C", "C", "C", "C", "C", "C", "C", "C", "C", "C", "C", "C", "C", "C", "C", "C", "C", "C", "C", "C", "C", "C", "C", "C", "C", "C", "C", "C", "C", "C", "C", "C", "C", "C", "C", "C", "C", "C", "C", "C", "C", "C", "C", "C", "C", "C", "C", "C", "C", "C", "C", "C", "C", "C", "C", "C", "C", "C", "C", "C", "C", "C", "C", "C", "C", "C", "C", "C", "C", "C", "C", "C", "C", "C", "C", "C", "C", "C", "C", "C", "C", "C", "C", "C", "C", "C", "C", "C", "C", "C", "C", "C", "C", "C", "C", "C", "C", "C", "C", "C", "C", "C", "C", "C", "C", "C", "H", "H", "H", "H", "H", "H", "H", "H", "H", "H", "H", "H", "Ir", "Ir", "Ir", "Ir", "Ir", "Ir", "V", "V", "V", "V", "V", "V", "Ir", "Ir", "Ir", "Ir", "Ir", "Ir", "V", "V", "V", "V", "V", "V", "Ir", "Ir", "Ir", "Ir", "Ir", "Ir", "V", "V", "V", "V", "V", "V"], "cartesian_positions_angstrom": [[-3.738, 2.508, -14.798], [-1.22, 3.697, -14.816], [-6.276, 1.344, -14.812], [-0.143, 1.114, -14.723], [-5.193, -1.232, -14.728], [-2.651, -0.091, -14.736], [-5.624, 3.642, -13.308], [-0.559, 6.084, -13.123], [-3.27, 4.749, -13.241], [-2.156, 2.201, -12.82], [-7.172, -0.144, -12.85], [-4.672, 1.056, -12.828], [-0.087, 1.122, -12.042], [-2.622, -0.12, -12.077], [-5.148, -1.243, -12.044], [-1.471, 4.328, -11.566], [-6.483, 1.893, -11.477], [-3.981, 3.097, -11.495], [-1.254, 5.01, -9.091], [-2.514, -0.556, -9.089], [-7.555, 2.998, -9.087], [-6.297, -2.103, -9.079], [-3.779, 1.453, -9.081], [-5.036, -0.569, -9.084], [-5.034, 3.007, -9.081], [-6.294, 1.45, -9.101], [-1.251, 1.46, -9.081], [-2.517, 2.994, -9.073], [-7.552, -0.57, -9.082], [-3.767, 5.023, -9.068], [-3.775, 0.87, -8.155], [-2.513, 0.022, -8.158], [-6.296, -2.689, -8.155], [-7.555, -3.54, -8.159], [-1.256, 0.876, -8.157], [-7.549, 0.013, -8.159], [-2.515, 3.582, -8.148], [-5.034, 0.018, -8.159], [-1.254, 4.427, -8.155], [-3.775, 4.432, -8.148], [-6.294, 0.867, -8.158], [-5.035, 3.587, -8.145], [-6.286, -1.775, -6.927], [-7.55, 2.666, -6.934], [-3.771, 1.78, -6.925], [-1.255, 1.785, -6.925], [-5.028, 2.666, -6.926], [-2.514, -0.892, -6.928], [-5.028, -0.893, -6.928], [-3.77, 5.344, -6.923], [-6.288, 1.787, -6.935], [-1.256, 5.346, -6.931], [-7.547, -0.896, -6.926], [-2.516, 2.666, -6.924], [-7.551, 3.56, -5.67], [-2.514, 3.561, -5.664], [-5.032, 3.56, -5.666], [-5.035, -0.001, -5.666], [-7.551, -0.002, -5.667], [-3.777, 0.889, -5.663], [-2.516, 0.0, -5.666], [-6.291, -2.67, -5.665], [-1.258, 0.891, -5.665], [-3.774, 4.451, -5.663], [-6.295, 0.893, -5.667], [-1.256, 4.451, -5.668], [-2.523, 2.671, -4.406], [-7.555, -0.89, -4.407], [-3.782, 1.781, -4.406], [-1.262, 1.781, -4.406], [-2.52, -0.888, -4.407], [-3.776, -1.781, -4.406], [-5.04, 2.674, -4.407], [-7.559, 2.672, -4.409], [-6.294, -1.78, -4.406], [-5.035, -0.889, -4.406], [-6.298, 1.782, -4.406], [-1.263, 5.339, -4.409], [0.0, 0.0, -3.147], [-1.259, 4.451, -3.147], [0.0, 3.561, -3.147], [-1.259, 0.89, -3.147], [-5.036, 3.561, -3.147], [-6.294, 0.89, -3.147], [-5.036, 0.0, -3.147], [-6.294, -2.67, -3.147], [-2.518, 3.561, -3.147], [-3.777, 0.89, -3.147], [-2.518, 0.0, -3.147], [-3.777, 4.451, -3.147], [-6.294, -1.78, -1.888], [0.0, 6.231, -1.888], [-6.294, 1.78, -1.888], [0.0, 2.67, -1.888], [-3.777, -1.78, -1.888], [-5.036, 2.67, -1.888], [-3.777, 1.78, -1.888], [-5.036, -0.89, -1.888], [-1.259, 5.341, -1.888], [-2.518, 2.67, -1.888], [-1.259, 1.78, -1.888], [-2.518, -0.89, -1.888], [-5.036, 0.0, -0.629], [-6.294, -2.67, -0.629], [-5.036, 3.561, -0.629], [-6.294, 0.89, -0.629], [-2.518, 0.0, -0.629], [-3.777, 4.451, -0.629], [-2.518, 3.561, -0.629], [-3.777, 0.89, -0.629], [0.0, 0.0, -0.629], [-1.259, 4.451, -0.629], [0.0, 3.561, -0.629], [-1.259, 0.89, -0.629], [-3.777, 1.78, 0.629], [-5.036, -0.89, 0.629], [-3.777, -1.78, 0.629], [-5.036, 2.67, 0.629], [-1.259, 1.78, 0.629], [-2.518, -0.89, 0.629], [-1.259, 5.341, 0.629], [-2.518, 2.67, 0.629], [-6.294, -1.78, 0.629], [-7.553, 2.67, 0.629], [-6.294, 1.78, 0.629], [-7.553, -0.89, 0.629], [-2.518, 3.561, 1.888], [-3.777, 0.89, 1.888], [-2.518, 0.0, 1.888], [-3.777, 4.451, 1.888], [0.0, 3.561, 1.888], [-1.259, 0.89, 1.888], [0.0, 0.0, 1.888], [-1.259, 4.451, 1.888], [-5.036, 0.0, 1.888], [-6.294, -2.67, 1.888], [-5.036, 3.561, 1.888], [-6.294, 0.89, 1.888], [-1.259, 5.341, 3.147], [-2.518, 2.67, 3.147], [-1.259, 1.78, 3.147], [-2.518, -0.89, 3.147], [-6.294, 1.78, 3.147], [-7.553, -0.89, 3.147], [-6.294, -1.78, 3.147], [-7.553, 2.67, 3.147], [-3.777, 1.78, 3.147], [-5.036, -0.89, 3.147], [-3.777, -1.78, 3.147], [-5.036, 2.67, 3.147], [-7.554, 0.002, 4.405], [-6.295, 0.891, 4.407], [-6.298, -2.669, 4.408], [-5.038, 3.561, 4.406], [-1.262, 0.892, 4.406], [-2.519, -0.001, 4.408], [-7.557, -3.561, 4.406], [-2.52, 3.562, 4.406], [-5.035, 0.001, 4.406], [-3.777, 0.892, 4.407], [-3.78, 4.453, 4.408], [-1.261, 4.452, 4.407], [-1.263, 1.78, 5.664], [-0.005, 2.67, 5.662], [-3.776, 1.779, 5.666], [-6.297, -1.78, 5.668], [-6.295, 1.782, 5.666], [-3.777, -1.782, 5.669], [-2.52, 2.672, 5.662], [-1.262, 5.34, 5.666], [-5.037, -0.89, 5.665], [-5.035, 2.67, 5.666], [-2.52, -0.89, 5.666], [-7.557, 2.67, 5.665], [-1.262, 0.883, 6.923], [-7.555, 0.003, 6.926], [-0.002, 0.002, 6.926], [-2.521, 0.001, 6.927], [-6.297, -2.677, 6.925], [-3.779, 0.885, 6.929], [-2.519, 3.564, 6.923], [-5.037, 3.563, 6.927], [-3.78, 4.445, 6.929], [-6.299, 0.886, 6.928], [-1.26, 4.447, 6.928], [-5.039, 0.005, 6.932], [-0.007, 2.644, 8.149], [-0.002, 6.212, 8.158], [-1.268, 1.798, 8.146], [-5.034, 2.654, 8.158], [-2.523, -0.907, 8.159], [-2.521, 2.657, 8.152], [-1.262, 5.365, 8.156], [-5.041, -0.914, 8.156], [-3.777, 1.804, 8.15], [-6.294, 1.805, 8.151], [-3.78, -1.76, 8.158], [-6.3, -1.764, 8.153], [-1.275, 1.21, 9.07], [-0.003, 3.235, 9.082], [-2.525, -0.322, 9.084], [-7.555, 3.237, 9.082], [-2.513, 3.239, 9.078], [-5.032, 3.238, 9.082], [-6.304, -2.35, 9.075], [-1.258, 4.783, 9.085], [-3.78, 4.778, 9.084], [-6.296, 1.212, 9.075], [-3.78, 1.213, 9.078], [-5.039, -0.321, 9.092], [-0.255, 2.493, 11.463], [-5.296, 0.106, 11.47], [-2.791, 1.32, 11.543], [-1.408, 5.265, 12.015], [-3.941, 3.996, 12.05], [-6.49, 2.887, 12.033], [-5.997, -1.936, 12.798], [-3.473, -0.81, 12.805], [-0.953, 0.444, 12.843], [-4.617, 1.76, 13.155], [-1.858, 3.117, 13.114], [-6.985, 0.623, 13.336], [-1.482, 5.264, 14.703], [-3.975, 4.027, 14.713], [-6.515, 2.89, 14.714], [-5.059, -0.493, 14.78], [-2.56, 0.715, 14.8], [-0.05, 1.907, 14.79], [-7.068, 0.647, 15.868], [-2.033, 3.035, 15.893], [-4.58, 1.82, 15.896], [-0.774, 0.026, 16.474], [-3.283, -1.161, 16.476], [-5.798, -2.355, 16.48], [-6.326, 2.479, 17.664], [-1.29, 4.859, 17.665], [-3.81, 3.671, 17.661], [-5.287, -0.05, 17.665], [-0.254, 2.331, 17.664], [-2.776, 1.157, 17.66], [-5.797, -2.356, 18.847], [-0.771, 0.028, 18.849], [-3.28, -1.16, 18.848], [-7.066, 0.655, 19.446], [-2.045, 3.024, 19.432], [-4.57, 1.822, 19.439]]}}], "notes_on_the_results": {"notes": ["at hole barriers under 0.59 eV the Fermi level is inside r²SCAN's own valence band, whose holes may hold the barrier up", "the search could add or remove atoms at the chemical potentials given, as if from a reservoir, and the interface energy includes what that gained; had the two crystals been their only source, with pure elements left over, the same cells would give 2.40 J/m², or less if those elements reacted in turn"]}, "run_times": ["structure search with the learned potential PET-MAD, 3 runs (164 to 246 atoms): 825 to 1,311 s each on 16 vCPUs (AMD EPYC, Intel Xeon).", "r²SCAN relaxation in our DFT code, 2 runs (208 to 246 atoms): 586 to 637 s each on 16 vCPUs (AMD EPYC).", "r²SCAN single point in our DFT code, 2 runs (208 to 246 atoms): 1,408 to 1,554 s each on 16 vCPUs (AMD EPYC, Intel Xeon)."]}